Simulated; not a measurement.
{"series": "Guests on Nb's site in Nb2O5 (C2/c)", "what_changes": "the guest", "about": "These values are gathered from the members' own records, and the series may have further members that aren't given here. A pair of members is compared in the methods that have both. The methods disagree on it if two put it in opposite orders, each by more than any stated margin, and it's otherwise too close to tell if one is within that margin. Signs are counted likewise. A percentage is null where the mean size is within the margin. Agreement between methods doesn't show that they're right.", "quantities": [{"quantity": "the donor level, at which it stops being positive, in eV below the conduction-band bottom", "methods_and_checks": ["Each member is one guest atom in a supercell at one k-point, corrected for the cell's size, and usually by a larger cell in r²SCAN, which in narrow gaps has four. With VASP its structures were searched for in PBEsol and relaxed in r²SCAN, with rVV10 where that is named. The hybrids HSE06 and DD-RSH-CAM, in our DFT code, start mainly from those and from each other's, and r²SCAN's levels are set against HSE06's band edges, so the three aren't independent. Spin–orbit coupling is left out. Where an element has several sites, members may be on different ones. A value that isn't settled is left out, and the members' own records have further doubts. On 104 measured levels r²SCAN was 14% of the gap off on average, which passed our mark. It missed on 3d metals on a site and in Ge. On 105 measured levels HSE06 was 13% of the gap off on average, which passed our mark. It missed on 3d metals on a site, on interstitials and in Ge. On 98 measured levels DD-RSH-CAM was 16% of the gap off on average, which passed our mark. It missed on 3d metals on a site, on interstitials, in Ge, on single acceptors, on interstitial hydrogen and on 3d metals. The tests of the method as it's run here weren't blind: the calculation, and our rules for which values count, were refined after results on those cases had been seen, though nothing was fitted to them. In earlier blind tests against measurement, all three passed our mark on hydrogen and missed it on single donors, and r²SCAN passed it on 3d metals and missed it on single acceptors. A level in the gap is never negative, so the tally of signs says nothing here."], "members": [{"member": "Li", "note": "It is (+1/−1) in HSE06 and DD-RSH-CAM.", "r²SCAN": 2.55, "HSE06": 2.54, "DD-RSH-CAM": 2.73}, {"member": "Be", "note": "It is (+2/0) in DD-RSH-CAM.", "r²SCAN": 2.63, "HSE06": 2.81, "DD-RSH-CAM": 3.02}, {"member": "B", "note": "It is (+2/−2) in each method.", "r²SCAN": 2.35, "HSE06": 2.27, "DD-RSH-CAM": 2.35}, {"member": "C", "note": "It is (+3/−1) in each method.", "r²SCAN": 2.43, "HSE06": 2.35, "DD-RSH-CAM": 2.42}, {"member": "Na", "note": "None is counted, though there may be one, in r²SCAN. It isn't settled in HSE06 and DD-RSH-CAM."}, {"member": "Mg", "note": "None is counted, though there may be one, in r²SCAN. It isn't settled in HSE06 and DD-RSH-CAM."}, {"member": "Al", "note": "None is counted, though there may be one, in each method. In DD-RSH-CAM a state came from a start with a further trapped hole, which r²SCAN wasn't given. It was also given starting structures that our other runs suggested, which other members may have lacked."}, {"member": "Si", "note": "It is (+3/−1) in each method.", "r²SCAN": 2.53, "HSE06": 2.31, "DD-RSH-CAM": 2.31}, {"member": "P", "note": "It is (+2/0) in each method.", "r²SCAN": 2.58, "HSE06": 2.47, "DD-RSH-CAM": 2.58}, {"member": "K", "note": "It is (+2/−1) in each method. At a charge of +4 the larger supercell gave no usable energy for its lowest state.", "r²SCAN": 2.53, "HSE06": 2.52, "DD-RSH-CAM": 2.66}, {"member": "Ca", "note": "None is counted, though there may be one, in r²SCAN. It isn't settled in HSE06 and DD-RSH-CAM."}, {"member": "Sc", "note": "None is counted, though there may be one, in each method."}, {"member": "Ti", "note": "It is (+2/−1) in each method.", "r²SCAN": 2.95, "HSE06": 2.84, "DD-RSH-CAM": 2.94}, {"member": "V", "note": "It is (+2/0) in HSE06. None is counted, though there may be one, in r²SCAN. It isn't settled in DD-RSH-CAM.", "HSE06": 2.87}, {"member": "Cr", "note": "In DD-RSH-CAM a state came from a start with a further trapped hole, which r²SCAN wasn't given.", "r²SCAN": 2.25, "HSE06": 2.84, "DD-RSH-CAM": 3.27}, {"member": "Co", "note": "It is (+3/−2) in HSE06. It is (+3/−1) in DD-RSH-CAM.", "r²SCAN": 2.88, "HSE06": 2.59, "DD-RSH-CAM": 2.76}, {"member": "Ni", "note": "It is (+1/−2) in HSE06. It isn't settled in DD-RSH-CAM.", "r²SCAN": 2.67, "HSE06": 2.52}, {"member": "Cu", "note": "It is (+1/−2) in r²SCAN.", "r²SCAN": 2.5, "HSE06": 2.75, "DD-RSH-CAM": 2.89}, {"member": "Zn", "note": "It is (+1/−3) in r²SCAN.", "r²SCAN": 2.52, "HSE06": 2.65, "DD-RSH-CAM": 3.01}, {"member": "Ga", "note": "None is counted, though there may be one, in each method. In DD-RSH-CAM a state came from a start with a further trapped hole, which r²SCAN wasn't given."}, {"member": "Ge", "note": "HSE06 isn't given the part of the larger supercell's change that it has already gained. In DD-RSH-CAM a state came from a start with a further trapped hole, which r²SCAN wasn't given.", "r²SCAN": 3.0, "HSE06": 3.06, "DD-RSH-CAM": 3.16}, {"member": "As", "note": "It is (+4/0) in r²SCAN. It is (+2/0) in HSE06 and DD-RSH-CAM.", "r²SCAN": 3.06, "HSE06": 2.79, "DD-RSH-CAM": 2.73}, {"member": "Sr", "note": "It has no larger supercell.", "r²SCAN": 2.5, "HSE06": 2.49, "DD-RSH-CAM": 2.74}, {"member": "Y", "note": "None is counted, though there may be one, in each method."}, {"member": "Zr", "note": "It is (+1/−1) in r²SCAN and HSE06.", "r²SCAN": 2.96, "HSE06": 2.99, "DD-RSH-CAM": 3.24}, {"member": "Mo", "r²SCAN": 0.92, "HSE06": 1.17, "DD-RSH-CAM": 1.57}, {"member": "Ru", "r²SCAN": 2.54, "HSE06": 2.82, "DD-RSH-CAM": 3.18}, {"member": "Rh", "r²SCAN": 2.62, "HSE06": 2.99, "DD-RSH-CAM": 2.98}, {"member": "Cd", "note": "It is (+1/−3) in r²SCAN and HSE06.", "r²SCAN": 2.53, "HSE06": 2.51, "DD-RSH-CAM": 2.71}, {"member": "In", "note": "None is counted, though there may be one, in each method."}, {"member": "Sn", "note": "It is (+1/−1) in r²SCAN and HSE06.", "r²SCAN": 2.91, "HSE06": 2.95, "DD-RSH-CAM": 3.34}, {"member": "Sb", "note": "None is counted, though there may be one, in r²SCAN. It isn't settled in HSE06 and DD-RSH-CAM."}, {"member": "Ba", "r²SCAN": 2.66, "HSE06": 2.62, "DD-RSH-CAM": 2.86}, {"member": "La", "r²SCAN": 2.58, "HSE06": 2.63, "DD-RSH-CAM": 2.73}, {"member": "Ce", "note": "It is (+2/−1) in r²SCAN. It is (+3/−1) in HSE06 and DD-RSH-CAM.", "r²SCAN": 2.76, "HSE06": 2.81, "DD-RSH-CAM": 3.0}, {"member": "Gd", "note": "None is counted, though there may be one, in each method. Its 4f electrons are held in the core."}, {"member": "Er", "note": "None is counted, though there may be one, in each method. Its 4f electrons are held in the core."}, {"member": "Hf", "note": "It is (+1/−1) in r²SCAN and HSE06.", "r²SCAN": 2.97, "HSE06": 2.99, "DD-RSH-CAM": 3.26}, {"member": "Ta", "note": "None is counted, though there may be one, in each method."}, {"member": "W", "note": "It isn't settled in r²SCAN.", "HSE06": 0.48, "DD-RSH-CAM": 0.79}, {"member": "Re", "note": "It has no larger supercell.", "r²SCAN": 1.11, "HSE06": 1.2, "DD-RSH-CAM": 1.62}, {"member": "Ir", "note": "It has no larger supercell.", "r²SCAN": 2.13, "HSE06": 2.44, "DD-RSH-CAM": 2.78}, {"member": "Pt", "note": "It is (+2/0) in DD-RSH-CAM.", "r²SCAN": 2.76, "HSE06": 3.2, "DD-RSH-CAM": 3.18}, {"member": "Au", "note": "It is (+3/0) in r²SCAN. It is (+2/0) in HSE06 and DD-RSH-CAM.", "r²SCAN": 2.87, "HSE06": 2.82, "DD-RSH-CAM": 2.81}, {"member": "Pb", "note": "It is (+1/−1) in r²SCAN and HSE06.", "r²SCAN": 2.83, "HSE06": 2.87, "DD-RSH-CAM": 3.15}, {"member": "Bi", "note": "It rests on a trapped carrier's orbital in r²SCAN.", "r²SCAN": 3.36, "HSE06": 3.36, "DD-RSH-CAM": 3.29}], "agreement": {"margin": 0.05, "all methods": {"on_each_member's_sign": {"agree": 33, "disagree": 0}, "on_each_pair's_order": {"agree": 328, "disagree": 95, "too_close_to_tell": 104}}, "r²SCAN against HSE06": {"on_each_member's_sign": {"agree": 32, "disagree": 0}, "on_each_pair's_order": {"agree": 336, "disagree": 51, "too_close_to_tell": 109}, "mean_difference": -0.0541, "mean_absolute_difference_as_percent_of_the_mean_size": 5.5, "mean_absolute_difference_in_changes_between_members_as_percent_of_their_mean_size": 48.7}, "DD-RSH-CAM against HSE06": {"on_each_member's_sign": {"agree": 32, "disagree": 0}, "on_each_pair's_order": {"agree": 389, "disagree": 19, "too_close_to_tell": 88}, "mean_difference": 0.185, "mean_absolute_difference_as_percent_of_the_mean_size": 7.6, "mean_absolute_difference_in_changes_between_members_as_percent_of_their_mean_size": 30.3}}}, {"quantity": "the acceptor level, at which it turns negative, in eV above the valence-band top", "methods_and_checks": ["Each member is one guest atom in a supercell at one k-point, corrected for the cell's size, and usually by a larger cell in r²SCAN, which in narrow gaps has four. With VASP its structures were searched for in PBEsol and relaxed in r²SCAN, with rVV10 where that is named. The hybrids HSE06 and DD-RSH-CAM, in our DFT code, start mainly from those and from each other's, and r²SCAN's levels are set against HSE06's band edges, so the three aren't independent. Spin–orbit coupling is left out. Where an element has several sites, members may be on different ones. A value that isn't settled is left out, and the members' own records have further doubts. On 104 measured levels r²SCAN was 14% of the gap off on average, which passed our mark. It missed on 3d metals on a site and in Ge. On 105 measured levels HSE06 was 13% of the gap off on average, which passed our mark. It missed on 3d metals on a site, on interstitials and in Ge. On 98 measured levels DD-RSH-CAM was 16% of the gap off on average, which passed our mark. It missed on 3d metals on a site, on interstitials, in Ge, on single acceptors, on interstitial hydrogen and on 3d metals. The tests of the method as it's run here weren't blind: the calculation, and our rules for which values count, were refined after results on those cases had been seen, though nothing was fitted to them. In earlier blind tests against measurement, all three passed our mark on hydrogen and missed it on single donors, and r²SCAN passed it on 3d metals and missed it on single acceptors. A level in the gap is never negative, so the tally of signs says nothing here."], "members": [{"member": "Li", "note": "It is (+1/−1) in HSE06 and DD-RSH-CAM.", "r²SCAN": 1.53, "HSE06": 1.54, "DD-RSH-CAM": 2.09}, {"member": "B", "note": "It is (+2/−2) in each method.", "r²SCAN": 1.71, "HSE06": 1.81, "DD-RSH-CAM": 2.47}, {"member": "C", "note": "It is (+3/−1) in each method.", "r²SCAN": 1.63, "HSE06": 1.73, "DD-RSH-CAM": 2.39}, {"member": "Na", "note": "It is (0/−4) in r²SCAN.", "r²SCAN": 1.77, "HSE06": 1.75, "DD-RSH-CAM": 2.12}, {"member": "Mg", "note": "None is counted, though there may be one, in r²SCAN. It isn't settled in HSE06 and DD-RSH-CAM."}, {"member": "Al", "note": "It is (0/−2) in each method. In DD-RSH-CAM a state came from a start with a further trapped hole, which r²SCAN wasn't given. It was also given starting structures that our other runs suggested, which other members may have lacked.", "r²SCAN": 1.21, "HSE06": 1.24, "DD-RSH-CAM": 1.98}, {"member": "Si", "note": "It is (+3/−1) in each method.", "r²SCAN": 1.53, "HSE06": 1.77, "DD-RSH-CAM": 2.51}, {"member": "P", "note": "It is (0/−2) in each method.", "r²SCAN": 3.93, "HSE06": 3.88, "DD-RSH-CAM": 4.46}, {"member": "K", "note": "It is (+2/−1) in each method. At a charge of +4 the larger supercell gave no usable energy for its lowest state.", "r²SCAN": 1.53, "HSE06": 1.56, "DD-RSH-CAM": 2.15}, {"member": "Ca", "note": "None is counted, though there may be one, in r²SCAN. It isn't settled in HSE06 and DD-RSH-CAM."}, {"member": "Sc", "note": "It is (0/−2) in r²SCAN and HSE06.", "r²SCAN": 1.28, "HSE06": 1.25, "DD-RSH-CAM": 1.57}, {"member": "Ti", "note": "It is (+2/−1) in each method.", "r²SCAN": 1.11, "HSE06": 1.24, "DD-RSH-CAM": 1.88}, {"member": "V", "note": "It isn't settled in DD-RSH-CAM.", "r²SCAN": 2.91, "HSE06": 2.38}, {"member": "Cr", "note": "In DD-RSH-CAM a state came from a start with a further trapped hole, which r²SCAN wasn't given.", "r²SCAN": 2.24, "HSE06": 1.71, "DD-RSH-CAM": 1.84}, {"member": "Fe", "note": "It is (0/−2) in r²SCAN. It isn't settled in HSE06. At a charge of −3 the larger supercell gave no usable energy for its lowest state.", "r²SCAN": 1.79, "DD-RSH-CAM": 1.72}, {"member": "Co", "note": "It is (+3/−2) in HSE06. It is (+3/−1) in DD-RSH-CAM.", "r²SCAN": 1.7, "HSE06": 1.49, "DD-RSH-CAM": 2.06}, {"member": "Ni", "note": "It is (+1/−2) in HSE06. It isn't settled in DD-RSH-CAM.", "r²SCAN": 1.4, "HSE06": 1.56}, {"member": "Cu", "note": "It is (+1/−2) in r²SCAN. It is (0/−3) in HSE06 and DD-RSH-CAM.", "r²SCAN": 1.56, "HSE06": 1.81, "DD-RSH-CAM": 2.39}, {"member": "Zn", "note": "It is (+1/−3) in r²SCAN. It is (0/−3) in HSE06 and DD-RSH-CAM.", "r²SCAN": 1.54, "HSE06": 1.64, "DD-RSH-CAM": 2.28}, {"member": "Ga", "note": "It is (0/−2) in r²SCAN. In DD-RSH-CAM a state came from a start with a further trapped hole, which r²SCAN wasn't given.", "r²SCAN": 1.27, "HSE06": 1.18, "DD-RSH-CAM": 1.72}, {"member": "Ge", "note": "HSE06 isn't given the part of the larger supercell's change that it has already gained. In DD-RSH-CAM a state came from a start with a further trapped hole, which r²SCAN wasn't given.", "r²SCAN": 1.15, "HSE06": 1.14, "DD-RSH-CAM": 2.0}, {"member": "As", "note": "It is (0/−2) in each method.", "r²SCAN": 3.21, "HSE06": 2.96, "DD-RSH-CAM": 3.45}, {"member": "Sr", "note": "It has no larger supercell.", "r²SCAN": 1.7, "HSE06": 1.71, "DD-RSH-CAM": 2.37}, {"member": "Y", "note": "It is (0/−2) in each method.", "r²SCAN": 1.47, "HSE06": 1.56, "DD-RSH-CAM": 2.16}, {"member": "Zr", "note": "It is (+1/−1) in r²SCAN and HSE06.", "r²SCAN": 1.1, "HSE06": 1.09, "DD-RSH-CAM": 1.67}, {"member": "Mo", "r²SCAN": 3.56, "HSE06": 3.47, "DD-RSH-CAM": 3.81}, {"member": "Ru", "r²SCAN": 2.64, "HSE06": 2.31, "DD-RSH-CAM": 2.73}, {"member": "Rh", "r²SCAN": 2.0, "HSE06": 1.81, "DD-RSH-CAM": 2.06}, {"member": "Cd", "note": "It is (+1/−3) in r²SCAN and HSE06. It is (0/−2) in DD-RSH-CAM.", "r²SCAN": 1.53, "HSE06": 1.57, "DD-RSH-CAM": 2.15}, {"member": "In", "note": "It is (0/−2) in r²SCAN and HSE06.", "r²SCAN": 1.32, "HSE06": 1.3, "DD-RSH-CAM": 1.61}, {"member": "Sn", "note": "It is (+1/−1) in r²SCAN and HSE06.", "r²SCAN": 1.15, "HSE06": 1.13, "DD-RSH-CAM": 1.83}, {"member": "Sb", "note": "It is (0/−2) in r²SCAN. It isn't settled in HSE06 and DD-RSH-CAM.", "r²SCAN": 3.82}, {"member": "Ba", "r²SCAN": 1.8, "HSE06": 1.78, "DD-RSH-CAM": 2.43}, {"member": "La", "note": "It is (0/−2) in each method.", "r²SCAN": 1.74, "HSE06": 1.7, "DD-RSH-CAM": 2.26}, {"member": "Ce", "note": "It is (+2/−1) in r²SCAN. It is (+3/−1) in HSE06 and DD-RSH-CAM.", "r²SCAN": 1.3, "HSE06": 1.27, "DD-RSH-CAM": 1.82}, {"member": "Gd", "note": "It is (0/−2) in r²SCAN and HSE06. Its 4f electrons are held in the core.", "r²SCAN": 1.33, "HSE06": 1.33, "DD-RSH-CAM": 1.84}, {"member": "Er", "note": "It is (0/−2) in each method. Its 4f electrons are held in the core.", "r²SCAN": 1.44, "HSE06": 1.55, "DD-RSH-CAM": 2.16}, {"member": "Hf", "note": "It is (+1/−1) in r²SCAN and HSE06.", "r²SCAN": 1.09, "HSE06": 1.09, "DD-RSH-CAM": 1.69}, {"member": "Ta", "note": "None is counted, though there may be one, in each method."}, {"member": "W", "note": "None is counted, though there may be one, in r²SCAN.", "HSE06": 4.06, "DD-RSH-CAM": 4.51}, {"member": "Re", "note": "It has no larger supercell.", "r²SCAN": 3.04, "HSE06": 2.97, "DD-RSH-CAM": 3.25}, {"member": "Ir", "note": "It has no larger supercell.", "r²SCAN": 2.36, "HSE06": 2.26, "DD-RSH-CAM": 2.78}, {"member": "Pt", "r²SCAN": 1.61, "HSE06": 1.49, "DD-RSH-CAM": 2.24}, {"member": "Au", "note": "It is (0/−2) in each method.", "r²SCAN": 2.25, "HSE06": 1.91, "DD-RSH-CAM": 2.2}, {"member": "Pb", "note": "It is (+1/−1) in r²SCAN and HSE06.", "r²SCAN": 1.23, "HSE06": 1.21, "DD-RSH-CAM": 1.81}, {"member": "Bi", "note": "It is (0/−2) in each method.", "r²SCAN": 2.34, "HSE06": 2.24, "DD-RSH-CAM": 2.79}], "agreement": {"margin": 0.05, "all methods": {"on_each_member's_sign": {"agree": 42, "disagree": 0}, "on_each_pair's_order": {"agree": 631, "disagree": 123, "too_close_to_tell": 102}}, "HSE06 against r²SCAN": {"on_each_member's_sign": {"agree": 40, "disagree": 0}, "on_each_pair's_order": {"agree": 656, "disagree": 30, "too_close_to_tell": 94}, "mean_difference": -0.0455, "mean_absolute_difference_as_percent_of_the_mean_size": 6.4, "mean_absolute_difference_in_changes_between_members_as_percent_of_their_mean_size": 24.5}, "DD-RSH-CAM against r²SCAN": {"on_each_member's_sign": {"agree": 39, "disagree": 0}, "on_each_pair's_order": {"agree": 534, "disagree": 111, "too_close_to_tell": 96}, "mean_difference": 0.488, "mean_absolute_difference_as_percent_of_the_mean_size": 28.8, "mean_absolute_difference_in_changes_between_members_as_percent_of_their_mean_size": 45.3}}}, {"quantity": "formation energy from the elements at 0 K, with the Fermi level in mid-gap, in eV", "methods_and_checks": ["The guest comes from its element at 0 K, and any atom that it replaces returns to its own, so no compound limits their chemical potentials. The Fermi level is in the middle of HSE06's gap, and each method has its own lowest charge there. The elements have r²SCAN's structures and magnetic orders in each method, but for weak moments and moves worth under 0.05 eV, and any change that r²SCAN found in a larger supercell is added in each. Unless it's noted otherwise, the r²SCAN and rev-vdW-DF2 values are VASP's, shifted by our DFT code's difference from it on single points in r²SCAN. The HSE06 value comes from the same code and supercells as its levels, with no dispersion forces. The rev-vdW-DF2 value comes from single points in VASP on r²SCAN's structures and spins, at each charge within 0.5 eV of the lowest in r²SCAN. HSE06's and rev-vdW-DF2's formation energies haven't been checked against measurements."], "members": [{"member": "B", "note": "HSE06's value rests on elemental Nb, and a hybrid is poorly suited to a metal with partly filled d bands. The shift of VASP's values is 0.49 eV upwards.", "r²SCAN": 5.45, "HSE06": 5.3, "rev-vdW-DF2": 5.06}, {"member": "C", "note": "HSE06's value rests on elemental Nb, and a hybrid is poorly suited to a metal with partly filled d bands. The shift of VASP's values is 0.40 eV upwards.", "r²SCAN": 7.84, "HSE06": 7.47, "rev-vdW-DF2": 7.36}, {"member": "Na", "note": "The shift of VASP's values is 0.24 eV upwards.", "r²SCAN": 9.04, "rev-vdW-DF2": 8.5}, {"member": "Mg", "note": "The shift of VASP's values is 0.47 eV upwards.", "r²SCAN": 4.92, "rev-vdW-DF2": 4.48}, {"member": "Al", "note": "HSE06's value rests on elemental Nb, and a hybrid is poorly suited to a metal with partly filled d bands. The shift of VASP's values is 0.70 eV upwards. In DD-RSH-CAM a state came from a start with a further trapped hole, which r²SCAN wasn't given. It was also given starting structures that our other runs suggested, which other members may have lacked.", "r²SCAN": 2.79, "HSE06": 2.92, "rev-vdW-DF2": 2.5}, {"member": "Si", "note": "HSE06's value rests on elemental Nb, and a hybrid is poorly suited to a metal with partly filled d bands. The shift of VASP's values is 0.84 eV upwards.", "r²SCAN": 3.01, "HSE06": 3.11, "rev-vdW-DF2": 2.73}, {"member": "P", "note": "HSE06's value rests on elemental Nb, and a hybrid is poorly suited to a metal with partly filled d bands. The shift of VASP's values is 0.77 eV upwards.", "r²SCAN": 4.1, "HSE06": 3.85, "rev-vdW-DF2": 4.13}, {"member": "K", "note": "The shift of VASP's values is 0.21 eV upwards. At a charge of +4 the larger supercell gave no usable energy for its lowest state.", "r²SCAN": 10.16, "rev-vdW-DF2": 9.5}, {"member": "Ca", "r²SCAN": 4.35, "rev-vdW-DF2": 3.84}, {"member": "Sc", "note": "HSE06's value rests on elemental Nb and Sc, and a hybrid is poorly suited to a metal with partly filled d bands. The shift of VASP's values is 0.38 eV upwards.", "r²SCAN": 0.93, "HSE06": 0.79, "rev-vdW-DF2": 0.74}, {"member": "Ti", "note": "HSE06's value rests on elemental Nb and Ti, and a hybrid is poorly suited to a metal with partly filled d bands. The shift of VASP's values is 0.48 eV upwards.", "r²SCAN": 0.48, "HSE06": 0.47, "rev-vdW-DF2": 0.41}, {"member": "V", "note": "HSE06's value rests on elemental Nb and V, and a hybrid is poorly suited to a metal with partly filled d bands. The shift of VASP's values is 0.51 eV upwards.", "r²SCAN": 1.81, "HSE06": 1.92, "rev-vdW-DF2": 1.68}, {"member": "Cr", "note": "The charge in mid-gap is 0 in r²SCAN, −2 in HSE06, +1 in rev-vdW-DF2. HSE06's value rests on elemental Cr and Nb, and a hybrid is poorly suited to a magnetic metal. The shift of VASP's values is 0.76 eV upwards. In DD-RSH-CAM a state came from a start with a further trapped hole, which r²SCAN wasn't given.", "r²SCAN": 4.46, "HSE06": 4.63, "rev-vdW-DF2": 4.01}, {"member": "Fe", "note": "The charge in mid-gap is −2 in r²SCAN, 0 in rev-vdW-DF2. The shift of VASP's values is 0.46 eV upwards. At a charge of −3 the larger supercell gave no usable energy for its lowest state.", "r²SCAN": 6.77, "rev-vdW-DF2": 6.79}, {"member": "Co", "note": "HSE06's value rests on elemental Co and Nb, and a hybrid is poorly suited to a magnetic metal. The shift of VASP's values is 0.57 eV upwards.", "r²SCAN": 8.26, "HSE06": 7.52, "rev-vdW-DF2": 8.06}, {"member": "Ni", "note": "The charge in mid-gap is −3 in r²SCAN, −3 in HSE06, −1 in rev-vdW-DF2. HSE06's value rests on elemental Nb and Ni, and a hybrid is poorly suited to a magnetic metal. The shift of VASP's values is 0.37 eV upwards.", "r²SCAN": 8.8, "HSE06": 8.04, "rev-vdW-DF2": 8.78}, {"member": "Cu", "note": "The charge in mid-gap is −2 in r²SCAN, −3 in HSE06, −2 in rev-vdW-DF2. HSE06's value rests on elemental Nb, and a hybrid is poorly suited to a metal with partly filled d bands. The shift of VASP's values is 0.46 eV upwards.", "r²SCAN": 10.09, "HSE06": 9.9, "rev-vdW-DF2": 9.87}, {"member": "Zn", "note": "HSE06's value rests on elemental Nb, and a hybrid is poorly suited to a metal with partly filled d bands. The shift of VASP's values is 0.37 eV upwards.", "r²SCAN": 8.01, "HSE06": 8.0, "rev-vdW-DF2": 7.65}, {"member": "Ga", "note": "HSE06's value rests on elemental Nb, and a hybrid is poorly suited to a metal with partly filled d bands. The shift of VASP's values is 0.54 eV upwards. In DD-RSH-CAM a state came from a start with a further trapped hole, which r²SCAN wasn't given.", "r²SCAN": 5.78, "HSE06": 5.83, "rev-vdW-DF2": 5.54}, {"member": "Ge", "note": "HSE06's value rests on elemental Nb, and a hybrid is poorly suited to a metal with partly filled d bands. The shift of VASP's values is 0.70 eV upwards. HSE06 isn't given the part of the larger supercell's change that it has already gained. In DD-RSH-CAM a state came from a start with a further trapped hole, which r²SCAN wasn't given.", "r²SCAN": 5.61, "HSE06": 5.62, "rev-vdW-DF2": 5.36}, {"member": "As", "note": "HSE06's value rests on elemental Nb, and a hybrid is poorly suited to a metal with partly filled d bands. The shift of VASP's values is 0.84 eV upwards.", "r²SCAN": 6.62, "HSE06": 6.57, "rev-vdW-DF2": 6.34}, {"member": "Sr", "note": "HSE06's value rests on elemental Nb, and a hybrid is poorly suited to a metal with partly filled d bands. It has no larger supercell.", "r²SCAN": 5.1, "HSE06": 5.11, "rev-vdW-DF2": 4.58}, {"member": "Y", "note": "HSE06's value rests on elemental Nb and Y, and a hybrid is poorly suited to a metal with partly filled d bands. The shift of VASP's values is 0.32 eV upwards.", "r²SCAN": 0.96, "HSE06": 0.87, "rev-vdW-DF2": 0.79}, {"member": "Zr", "note": "HSE06's value rests on elemental Nb and Zr, and a hybrid is poorly suited to a metal with partly filled d bands. The shift of VASP's values is 0.51 eV upwards.", "r²SCAN": -0.62, "HSE06": -0.68, "rev-vdW-DF2": -0.6}, {"member": "Mo", "note": "HSE06's value rests on elemental Mo and Nb, and a hybrid is poorly suited to a metal with partly filled d bands. The shift of VASP's values is 0.70 eV upwards.", "r²SCAN": 2.07, "HSE06": 2.36, "rev-vdW-DF2": 1.95}, {"member": "Ru", "note": "HSE06's value rests on elemental Nb and Ru, and a hybrid is poorly suited to a metal with partly filled d bands. The shift of VASP's values is 0.55 eV upwards.", "r²SCAN": 7.0, "HSE06": 7.1, "rev-vdW-DF2": 7.0}, {"member": "Rh", "note": "The charge in mid-gap is −1 in r²SCAN, −2 in HSE06, −1 in rev-vdW-DF2. HSE06's value rests on elemental Nb and Rh, and a hybrid is poorly suited to a metal with partly filled d bands. The shift of VASP's values is 0.56 eV upwards.", "r²SCAN": 8.62, "HSE06": 8.32, "rev-vdW-DF2": 8.33}, {"member": "Ag", "note": "The shift of VASP's values is 0.44 eV upwards. At a charge of +6 the larger supercell gave no usable energy for its lowest state. It was also given starting structures that our other runs suggested, which other members may have lacked.", "r²SCAN": 11.88, "rev-vdW-DF2": 11.39}, {"member": "Cd", "note": "HSE06's value rests on elemental Nb, and a hybrid is poorly suited to a metal with partly filled d bands.", "r²SCAN": 8.76, "HSE06": 8.85, "rev-vdW-DF2": 8.44}, {"member": "In", "note": "HSE06's value rests on elemental Nb, and a hybrid is poorly suited to a metal with partly filled d bands. The shift of VASP's values is 0.37 eV upwards.", "r²SCAN": 6.17, "HSE06": 6.32, "rev-vdW-DF2": 6.14}, {"member": "Sn", "note": "HSE06's value rests on elemental Nb, and a hybrid is poorly suited to a metal with partly filled d bands. The shift of VASP's values is 0.48 eV upwards.", "r²SCAN": 5.07, "HSE06": 5.17, "rev-vdW-DF2": 4.96}, {"member": "Sb", "note": "HSE06's value rests on elemental Nb, and a hybrid is poorly suited to a metal with partly filled d bands. The shift of VASP's values is 0.77 eV upwards.", "r²SCAN": 5.07, "HSE06": 5.12, "rev-vdW-DF2": 5.14}, {"member": "Ba", "note": "The charge in mid-gap is −1 in r²SCAN, −1 in HSE06, −3 in rev-vdW-DF2. HSE06's value rests on elemental Nb, and a hybrid is poorly suited to a metal with partly filled d bands. The shift of VASP's values is 0.24 eV upwards.", "r²SCAN": 6.26, "HSE06": 6.16, "rev-vdW-DF2": 5.72}, {"member": "La", "note": "HSE06's value rests on elemental La and Nb, and a hybrid is poorly suited to a metal with partly filled d bands. The shift of VASP's values is 0.31 eV upwards.", "r²SCAN": 1.96, "HSE06": 1.87, "rev-vdW-DF2": 1.74}, {"member": "Ce", "note": "HSE06's value rests on elemental Ce and Nb, and a hybrid is poorly suited to a metal with partly filled d bands. The shift of VASP's values is 0.41 eV upwards.", "r²SCAN": 0.24, "HSE06": -0.35, "rev-vdW-DF2": 0.26}, {"member": "Gd", "note": "HSE06's value rests on elemental Nb, and a hybrid is poorly suited to a metal with partly filled d bands. The shift of VASP's values is 0.60 eV upwards. The 4f electrons of Gd are held in the core, in the metal too, which may move all these values alike by some tenths of an eV. Its 4f electrons are held in the core.", "r²SCAN": 1.43, "HSE06": 1.38, "rev-vdW-DF2": 1.33}, {"member": "Er", "note": "HSE06's value rests on elemental Nb, and a hybrid is poorly suited to a metal with partly filled d bands. The shift of VASP's values is 0.73 eV upwards. The 4f electrons of Er are held in the core, in the metal too, which may move all these values alike by some tenths of an eV. Its 4f electrons are held in the core.", "r²SCAN": 1.09, "HSE06": 1.07, "rev-vdW-DF2": 1.02}, {"member": "Hf", "note": "HSE06's value rests on elemental Hf and Nb, and a hybrid is poorly suited to a metal with partly filled d bands. The shift of VASP's values is 0.76 eV upwards.", "r²SCAN": -0.85, "HSE06": -0.83, "rev-vdW-DF2": -0.74}, {"member": "Ta", "note": "HSE06's value rests on elemental Nb and Ta, and a hybrid is poorly suited to a metal with partly filled d bands. The shift of VASP's values is 0.52 eV upwards.", "r²SCAN": -0.7, "HSE06": -0.67, "rev-vdW-DF2": -0.59}, {"member": "W", "note": "HSE06's value rests on elemental Nb and W, and a hybrid is poorly suited to a metal with partly filled d bands. The shift of VASP's values is 0.32 eV upwards.", "r²SCAN": 1.04, "HSE06": 1.28, "rev-vdW-DF2": 1.0}, {"member": "Re", "note": "It has no larger supercell.", "r²SCAN": 3.27, "rev-vdW-DF2": 3.13}, {"member": "Ir", "note": "HSE06's value rests on elemental Ir and Nb, and a hybrid is poorly suited to a metal with partly filled d bands. The shift of VASP's values is 0.41 eV upwards. It has no larger supercell.", "r²SCAN": 8.19, "HSE06": 8.23, "rev-vdW-DF2": 7.96}, {"member": "Pt", "note": "HSE06's value rests on elemental Nb and Pt, and a hybrid is poorly suited to a metal with partly filled d bands. The shift of VASP's values is 0.49 eV upwards.", "r²SCAN": 9.07, "HSE06": 9.02, "rev-vdW-DF2": 8.68}, {"member": "Au", "note": "The charge in mid-gap is 0 in r²SCAN, −2 in HSE06, 0 in rev-vdW-DF2. HSE06's value rests on elemental Nb, and a hybrid is poorly suited to a metal with partly filled d bands. The shift of VASP's values is 0.56 eV upwards.", "r²SCAN": 11.79, "HSE06": 12.12, "rev-vdW-DF2": 11.21}, {"member": "Pb", "note": "HSE06's value rests on elemental Nb, and a hybrid is poorly suited to a metal with partly filled d bands. The shift of VASP's values is 0.42 eV upwards.", "r²SCAN": 7.95, "HSE06": 8.1, "rev-vdW-DF2": 7.72}, {"member": "Bi", "note": "HSE06's value rests on elemental Nb, and a hybrid is poorly suited to a metal with partly filled d bands. The shift of VASP's values is 0.46 eV upwards.", "r²SCAN": 7.68, "HSE06": 7.83, "rev-vdW-DF2": 7.4}], "agreement": {"margin": 0.1, "all methods": {"on_each_member's_sign": {"agree": 45, "disagree": 1}, "on_each_pair's_order": {"agree": 1001, "disagree": 10, "too_close_to_tell": 24}}, "rev-vdW-DF2 against r²SCAN": {"on_each_member's_sign": {"agree": 46, "disagree": 0}, "on_each_pair's_order": {"agree": 1011, "disagree": 3, "too_close_to_tell": 21}, "mean_difference": -0.228, "mean_absolute_difference_as_percent_of_the_mean_size": 4.6, "mean_absolute_difference_in_changes_between_members_as_percent_of_their_mean_size": 5.8}, "HSE06 against r²SCAN": {"on_each_member's_sign": {"agree": 38, "disagree": 1}, "on_each_pair's_order": {"agree": 718, "disagree": 6, "too_close_to_tell": 17}, "mean_difference": -0.0436, "mean_absolute_difference_as_percent_of_the_mean_size": 3.3, "mean_absolute_difference_in_changes_between_members_as_percent_of_their_mean_size": 6.3}}}, {"quantity": "its charge with the Fermi level in mid-gap", "methods_and_checks": ["Each member is one guest atom in a supercell at one k-point, corrected for the cell's size, and usually by a larger cell in r²SCAN, which in narrow gaps has four. With VASP its structures were searched for in PBEsol and relaxed in r²SCAN, with rVV10 where that is named. The hybrids HSE06 and DD-RSH-CAM, in our DFT code, start mainly from those and from each other's, and r²SCAN's levels are set against HSE06's band edges, so the three aren't independent. Spin–orbit coupling is left out. Where an element has several sites, members may be on different ones. A value that isn't settled is left out, and the members' own records have further doubts. On 104 measured levels r²SCAN was 14% of the gap off on average, which passed our mark. It missed on 3d metals on a site and in Ge. On 105 measured levels HSE06 was 13% of the gap off on average, which passed our mark. It missed on 3d metals on a site, on interstitials and in Ge. On 98 measured levels DD-RSH-CAM was 16% of the gap off on average, which passed our mark. It missed on 3d metals on a site, on interstitials, in Ge, on single acceptors, on interstitial hydrogen and on 3d metals. The tests of the method as it's run here weren't blind: the calculation, and our rules for which values count, were refined after results on those cases had been seen, though nothing was fitted to them. In earlier blind tests against measurement, all three passed our mark on hydrogen and missed it on single donors, and r²SCAN passed it on 3d metals and missed it on single acceptors. In the tallies, a charge of 0 or two equal charges count as too close to tell."], "members": [{"member": "B", "r²SCAN": -2.0, "HSE06": -2.0, "DD-RSH-CAM": 2.0}, {"member": "C", "r²SCAN": -1.0, "HSE06": -1.0, "DD-RSH-CAM": -1.0}, {"member": "Na", "r²SCAN": -4.0}, {"member": "Mg", "r²SCAN": -3.0}, {"member": "Al", "note": "In DD-RSH-CAM a state came from a start with a further trapped hole, which r²SCAN wasn't given. It was also given starting structures that our other runs suggested, which other members may have lacked.", "r²SCAN": -2.0, "HSE06": -2.0, "DD-RSH-CAM": -2.0}, {"member": "Si", "r²SCAN": -1.0, "HSE06": -1.0, "DD-RSH-CAM": 3.0}, {"member": "P", "r²SCAN": 0.0, "HSE06": 0.0, "DD-RSH-CAM": 0.0}, {"member": "K", "note": "At a charge of +4 the larger supercell gave no usable energy for its lowest state.", "r²SCAN": -2.0}, {"member": "Ca", "r²SCAN": -3.0}, {"member": "Sc", "r²SCAN": -2.0, "HSE06": -2.0, "DD-RSH-CAM": -2.0}, {"member": "Ti", "r²SCAN": -1.0, "HSE06": -1.0, "DD-RSH-CAM": -1.0}, {"member": "V", "r²SCAN": 0.0, "HSE06": 0.0}, {"member": "Cr", "note": "In DD-RSH-CAM a state came from a start with a further trapped hole, which r²SCAN wasn't given.", "r²SCAN": 0.0, "HSE06": -2.0, "DD-RSH-CAM": -2.0}, {"member": "Fe", "note": "At a charge of −3 the larger supercell gave no usable energy for its lowest state.", "r²SCAN": -2.0}, {"member": "Co", "r²SCAN": -2.0, "HSE06": -2.0, "DD-RSH-CAM": -2.0}, {"member": "Ni", "r²SCAN": -3.0, "HSE06": -3.0}, {"member": "Cu", "r²SCAN": -2.0, "HSE06": -3.0, "DD-RSH-CAM": -3.0}, {"member": "Zn", "r²SCAN": -3.0, "HSE06": -3.0, "DD-RSH-CAM": -3.0}, {"member": "Ga", "note": "In DD-RSH-CAM a state came from a start with a further trapped hole, which r²SCAN wasn't given.", "r²SCAN": -2.0, "HSE06": -2.0, "DD-RSH-CAM": -2.0}, {"member": "Ge", "note": "HSE06 isn't given the part of the larger supercell's change that it has already gained. In DD-RSH-CAM a state came from a start with a further trapped hole, which r²SCAN wasn't given.", "r²SCAN": -1.0, "HSE06": -1.0, "DD-RSH-CAM": -1.0}, {"member": "As", "r²SCAN": 0.0, "HSE06": 0.0, "DD-RSH-CAM": 0.0}, {"member": "Sr", "note": "It has no larger supercell.", "r²SCAN": -3.0, "HSE06": -3.0, "DD-RSH-CAM": -1.0}, {"member": "Y", "r²SCAN": -2.0, "HSE06": -2.0, "DD-RSH-CAM": -2.0}, {"member": "Zr", "r²SCAN": -1.0, "HSE06": -1.0, "DD-RSH-CAM": -1.0}, {"member": "Mo", "r²SCAN": 1.0, "HSE06": 1.0, "DD-RSH-CAM": 1.0}, {"member": "Ru", "r²SCAN": 0.0, "HSE06": 0.0, "DD-RSH-CAM": 0.0}, {"member": "Rh", "r²SCAN": -1.0, "HSE06": -2.0, "DD-RSH-CAM": -1.0}, {"member": "Ag", "note": "At a charge of +6 the larger supercell gave no usable energy for its lowest state. It was also given starting structures that our other runs suggested, which other members may have lacked.", "r²SCAN": -2.0}, {"member": "Cd", "r²SCAN": -3.0, "HSE06": -3.0, "DD-RSH-CAM": -3.0}, {"member": "In", "r²SCAN": -2.0, "HSE06": -2.0, "DD-RSH-CAM": -2.0}, {"member": "Sn", "r²SCAN": -1.0, "HSE06": -1.0, "DD-RSH-CAM": -1.0}, {"member": "Sb", "r²SCAN": 0.0, "HSE06": 0.0}, {"member": "Ba", "r²SCAN": -1.0, "HSE06": -1.0, "DD-RSH-CAM": 0.0}, {"member": "La", "r²SCAN": -2.0, "HSE06": -2.0, "DD-RSH-CAM": -2.0}, {"member": "Ce", "r²SCAN": -1.0, "HSE06": -1.0, "DD-RSH-CAM": -1.0}, {"member": "Gd", "note": "Its 4f electrons are held in the core.", "r²SCAN": -2.0, "HSE06": -2.0, "DD-RSH-CAM": -2.0}, {"member": "Er", "note": "Its 4f electrons are held in the core.", "r²SCAN": -2.0, "HSE06": -2.0, "DD-RSH-CAM": -2.0}, {"member": "Hf", "r²SCAN": -1.0, "HSE06": -1.0, "DD-RSH-CAM": -1.0}, {"member": "Ta", "r²SCAN": 0.0, "HSE06": 0.0, "DD-RSH-CAM": 0.0}, {"member": "W", "r²SCAN": 1.0, "HSE06": 1.0, "DD-RSH-CAM": 1.0}, {"member": "Re", "note": "It has no larger supercell.", "r²SCAN": 2.0}, {"member": "Ir", "note": "It has no larger supercell.", "r²SCAN": 0.0, "HSE06": 0.0, "DD-RSH-CAM": 0.0}, {"member": "Pt", "r²SCAN": -1.0, "HSE06": -1.0, "DD-RSH-CAM": -1.0}, {"member": "Au", "r²SCAN": 0.0, "HSE06": -2.0, "DD-RSH-CAM": -2.0}, {"member": "Pb", "r²SCAN": -1.0, "HSE06": -1.0, "DD-RSH-CAM": -1.0}, {"member": "Bi", "r²SCAN": 0.0, "HSE06": 0.0, "DD-RSH-CAM": 0.0}], "agreement": {"all methods": {"on_each_member's_sign": {"agree": 26, "disagree": 2, "too_close_to_tell": 11}, "on_each_pair's_order": {"agree": 457, "disagree": 65, "too_close_to_tell": 219}}, "HSE06 against r²SCAN": {"on_each_member's_sign": {"agree": 29, "disagree": 0, "too_close_to_tell": 10}, "on_each_pair's_order": {"agree": 510, "disagree": 22, "too_close_to_tell": 209}, "mean_difference": -0.154, "mean_absolute_difference_as_percent_of_the_mean_size": 12.5, "mean_absolute_difference_in_changes_between_members_as_percent_of_their_mean_size": 23.8}, "DD-RSH-CAM against r²SCAN": {"on_each_member's_sign": {"agree": 25, "disagree": 2, "too_close_to_tell": 9}, "on_each_pair's_order": {"agree": 376, "disagree": 65, "too_close_to_tell": 189}, "mean_difference": 0.167, "mean_absolute_difference_as_percent_of_the_mean_size": 35.6, "mean_absolute_difference_in_changes_between_members_as_percent_of_their_mean_size": 72.1}}}, {"quantity": "the distance from the guest to its nearest atom at that charge, in Å", "methods_and_checks": ["It is VASP's, in the first supercell, after a search in PBEsol, and wasn't checked against measurement. Each functional relaxes from the last one's structure, and stops once it's predicted to gain under 8 meV more (16 in r²SCAN, after its first step), so distances may be a few hundredths of an Å off its own minimum, or still the last one's."], "members": [{"member": "B", "r²SCAN": 1.35}, {"member": "C", "r²SCAN": 1.25}, {"member": "Na", "r²SCAN": 2.14}, {"member": "Mg", "r²SCAN": 1.98}, {"member": "Al", "note": "In DD-RSH-CAM a state came from a start with a further trapped hole, which r²SCAN wasn't given. It was also given starting structures that our other runs suggested, which other members may have lacked.", "r²SCAN": 1.85}, {"member": "Si", "r²SCAN": 1.74}, {"member": "P", "r²SCAN": 1.52}, {"member": "K", "note": "At a charge of +4 the larger supercell gave no usable energy for its lowest state.", "r²SCAN": 2.39}, {"member": "Ca", "r²SCAN": 2.16}, {"member": "Sc", "r²SCAN": 1.98}, {"member": "Ti", "r²SCAN": 1.77}, {"member": "V", "r²SCAN": 1.67}, {"member": "Cr", "note": "In DD-RSH-CAM a state came from a start with a further trapped hole, which r²SCAN wasn't given.", "r²SCAN": 1.6}, {"member": "Fe", "note": "At a charge of −3 the larger supercell gave no usable energy for its lowest state.", "r²SCAN": 1.87}, {"member": "Co", "r²SCAN": 1.86}, {"member": "Ni", "r²SCAN": 1.95}, {"member": "Cu", "r²SCAN": 1.92}, {"member": "Zn", "r²SCAN": 1.96}, {"member": "Ga", "note": "In DD-RSH-CAM a state came from a start with a further trapped hole, which r²SCAN wasn't given.", "r²SCAN": 1.91}, {"member": "Ge", "note": "HSE06 isn't given the part of the larger supercell's change that it has already gained. In DD-RSH-CAM a state came from a start with a further trapped hole, which r²SCAN wasn't given.", "r²SCAN": 1.84}, {"member": "As", "r²SCAN": 1.77}, {"member": "Sr", "note": "It has no larger supercell.", "r²SCAN": 2.26}, {"member": "Y", "r²SCAN": 2.11}, {"member": "Zr", "r²SCAN": 1.94}, {"member": "Mo", "r²SCAN": 1.73}, {"member": "Ru", "r²SCAN": 1.82}, {"member": "Rh", "r²SCAN": 1.89}, {"member": "Ag", "note": "At a charge of +6 the larger supercell gave no usable energy for its lowest state. It was also given starting structures that our other runs suggested, which other members may have lacked.", "r²SCAN": 2.06}, {"member": "Cd", "r²SCAN": 2.13}, {"member": "In", "r²SCAN": 2.05}, {"member": "Sn", "r²SCAN": 1.98}, {"member": "Sb", "r²SCAN": 1.92}, {"member": "Ba", "r²SCAN": 2.45}, {"member": "La", "r²SCAN": 2.2}, {"member": "Ce", "r²SCAN": 2.05}, {"member": "Gd", "note": "Its 4f electrons are held in the core.", "r²SCAN": 2.13}, {"member": "Er", "note": "Its 4f electrons are held in the core.", "r²SCAN": 2.09}, {"member": "Hf", "r²SCAN": 1.95}, {"member": "Ta", "r²SCAN": 1.83}, {"member": "W", "r²SCAN": 1.76}, {"member": "Re", "note": "It has no larger supercell.", "r²SCAN": 1.73}, {"member": "Ir", "note": "It has no larger supercell.", "r²SCAN": 1.83}, {"member": "Pt", "r²SCAN": 1.96}, {"member": "Au", "r²SCAN": 1.96}, {"member": "Pb", "r²SCAN": 2.05}, {"member": "Bi", "r²SCAN": 2.02}]}]}